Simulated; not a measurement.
{"formula": "Lu(SeO3)F", "space_group": "P2_1/m", "property": "Seebeck coefficient against doping and temperature", "of": {"carriers": "holes"}, "method": {"name": "Boltzmann equation at a constant relaxation time, on r²SCAN's bands with spin–orbit coupling", "program": "The DFT code and BoltzTraP2 26.3.1", "known_error": "In our only tests with gaps over 1 eV in r²SCAN, on three oxides and TiCoSb, whose gaps reach 2.2 eV, it fell short of all 14 measured coefficients, typically by a third."}, "notes": ["BoltzTraP2 interpolated the bands from 225 k-points that symmetry leaves distinct, and misses further points near the edges by about 1 meV.", "Each mass is that of one parabolic band with as many holes and the same conductivity or Seebeck coefficient.", "The values without an axis are for grains of all orientations side by side. In so low a symmetry the axes are the conductivity's principal ones, which are found anew at each doping and temperature.", "While one sign of carrier conducts, the coefficient depends on how the relaxation time changes with energy, and not on its length. The second set of values has scattering in proportion to the density of states, which in doped crystals missed measurements by more, nearly always falling short, and sometimes had the wrong sign.", "Doping only moves the Fermi level in the static crystal's bands, which is crude at 10²¹ per cm³. Phonon drag and polarons are left out, and whether the crystal can be so doped or so heated isn't calculated.", "The remaining notes are on the crystal's structure and ground state.", "The gap in r²SCAN is typically 20 to 30% too narrow, by our tests."], "caution": "Some of these results are doubtful; see the notes after them.", "values": {"net_doping_per_cm3": [1e+18, 1e+19, 1e+20, 1e+21], "seebeck_coefficient_microvolt_per_K": {"300 K": [690, 491, 294, 111], "600 K": [759, 560, 362, 168], "900 K": [792, 594, 395, 197]}, "seebeck_coefficient_with_scattering_by_density_of_states_microvolt_per_K": {"300 K": [662, 464, 267, 87], "600 K": [736, 537, 340, 151], "900 K": [777, 579, 381, 187]}, "seebeck_coefficient_by_axis_microvolt_per_K": {"best conducting": {"300 K": [690, 491, 294, 114], "600 K": [763, 565, 367, 174], "900 K": [797, 599, 401, 203]}, "second": {"300 K": [690, 492, 293, 99], "600 K": [740, 542, 343, 143], "900 K": [768, 569, 371, 171]}, "third": {"300 K": [688, 490, 294, 113], "600 K": [752, 554, 356, 158], "900 K": [784, 586, 387, 188]}}, "conductivity_over_relaxation_time_1e18_per_ohm_m_s": {"300 K": [0.012, 0.12, 1.2, 12], "600 K": [0.011, 0.11, 1.1, 11], "900 K": [0.011, 0.11, 1.0, 10]}, "conductivity_over_relaxation_time_by_axis_1e18_per_ohm_m_s": {"best conducting": {"300 K": [0.027, 0.27, 2.7, 26], "600 K": [0.026, 0.26, 2.6, 26], "900 K": [0.025, 0.25, 2.5, 24]}, "second": {"300 K": [0.007, 0.07, 0.71, 6.9], "600 K": [0.0063, 0.063, 0.62, 5.7], "900 K": [0.0053, 0.053, 0.52, 4.8]}, "third": {"300 K": [0.0016, 0.016, 0.16, 1.6], "600 K": [0.0015, 0.015, 0.15, 1.5], "900 K": [0.0014, 0.014, 0.14, 1.3]}}, "fermi_level_below_the_valence_band_top_eV": {"300 K": [-0.15, -0.09, -0.03, 0.07], "600 K": [-0.34, -0.22, -0.1, 0.04], "900 K": [-0.55, -0.38, -0.19, 0.01]}, "conductivity_mass_in_electron_masses": {"300 K": [2.4, 2.4, 2.4, 2.4], "600 K": [2.5, 2.5, 2.5, 2.6], "900 K": [2.7, 2.7, 2.7, 2.8]}, "seebeck_mass_in_electron_masses": {"300 K": [4.6, 4.6, 4.5, 4.1], "600 K": [3.9, 3.9, 3.9, 3.6], "900 K": [3.4, 3.4, 3.3, 3.1]}, "highest_power_factor_over_relaxation_time_1e10_W_per_m_K2_s": {"300 K": 15, "600 K": 31, "900 K": 39}, "doping_at_that_power_factor_per_cm3": {"300 K": 5e+20, "600 K": 1e+21, "900 K": 1e+21}, "seebeck_coefficient_at_that_power_factor_microvolt_per_K": {"300 K": 155, "600 K": 168, "900 K": 197}, "gap_of_these_bands_eV": 4.33}, "structure": {"cell": {"a": 4.304, "b": 6.89, "c": 6.485, "beta": 95.08}, "sites": [["Lu", "2e", 0.0382, 0.25, 0.129], ["Se", "2e", 0.8181, 0.25, 0.6472], ["O", "2e", 0.0809, 0.25, 0.4732], ["O", "4f", 0.0499, 0.5725, 0.1796], ["F", "2e", 0.5372, 0.25, 0.1368]], "relaxed_in": "r²SCAN", "starting_structure": "a calculated one from the Materials Project"}, "ground_state": {"method": "r²SCAN", "program": "dft", "energy_above_hull_meV_per_atom": 2, "magnetic_order": "none"}, "notes_on_the_results": {"notes": ["The bands have a gap of 4.33 eV, against a gap of 4.34 eV without spin–orbit coupling.", "Within 0.3 eV of their top, the valence bands have maxima at the zone-boundary point k = (0.5, 0, 0) (one valley) and at the zone-boundary point k = (0.5, 0.5, 0) (one valley, 0.02 eV lower). Here k is in the reciprocal axes of the conventional cell. Valleys with a barrier of under 15 meV between them count as one.", "The highest power factor is sought among the dopings of 10¹⁷ to 10²¹ per cm³ that give the coefficient the carriers' own sign, and leave the Fermi level within 0.5 eV of the gap. At 600 and 900 K it is still rising at one of those limits."]}, "run_times": {"this_property": ["r²SCAN+SOC single point with band energies, 2 runs (12 atoms, 48 k-points): 24 s (bands at 70 k-points) and 66 s (bands at 195 k-points) on 16 vCPUs (Intel Xeon).", "BoltzTraP2, band interpolation and Boltzmann transport (12 atoms, 13 bands, 225 irreducible k-points): 5 s on 4 vCPUs (AMD EPYC).", "BoltzTraP2, band interpolation and search for valleys (12 atoms, 13 bands, 225 irreducible k-points): 2 s on 4 vCPUs (AMD EPYC).", "Together these used 24 vCPU-minutes."]}}